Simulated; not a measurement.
{"formula": "Ti3Al", "space_group": "P6_3/mmc", "property": "lattice thermal conductivity", "of": {"temperature_K": 600}, "method": {"name": "the phonons' Boltzmann equation with three-phonon, four-phonon and isotope scattering but none by electrons, and wave-like tunnelling between branches, on forces from r²SCAN", "program": "The DFT code, phono3py 4.13 and FourPhonon 1.3, with our own scripts for the force constants", "known_error": "In our test on six metals, against the lattice's part in published calculations that have the electrons' scattering, three came within 15% and three were about 2 to 4 times too high, and four carbides and nitrides that we checked for their high values were 4 to 9 times too high."}, "notes": ["The conductivity is a mean over directions, for the perfect lattice as it is at 0 K, whether or not that survives to this temperature.", "The force constants were fitted to the forces in 78 randomly displaced supercells, without the long-range forces of Born charges, which need a gap.", "In r²SCAN the crystal has no gap, or one of under 0.1 eV. Heat that electrons carry, which is most of a good metal's, is left out, and so is their scattering of phonons. In our test, InAs, InSb and black phosphorus, whose calculated gaps are under 0.1 eV, came within 13% of their measured conductivities. Cu, TiC and θ-TaN came within 15% of the lattice's part in published calculations that have that scattering, but W was 4 times as high. Al was about 2 to 3.5 times as high as published even without it.", "The strongest bonds set the cubic forces' share, which says little of a loosely held atom.", "The carriers' medians are weighted by the heat that each mode carries, and that of the free path needn't be the product of the other two. These medians follow whichever modes still carry the heat, so more scattering can raise them.", "Branches are counted from the lowest at each wavevector.", "The phonons' mesh has 1,573 wavevectors, and a listed mode's share of the heat is that of all its equivalent wavevectors together. The modes nearest Γ also stand for the longer waves that the mesh misses, so their shares, and those of the lowest frequencies, depend on the mesh.", "Tunnelling between branches is in the conductivity, and is left out of the shares of the heat and of the medians. Tunnelling isn't calculated again for any figure in grains, with one isotope or without four-phonon scattering.", "The grains' walls are taken to scatter every phonon.", "The heat capacity and the diffusivity too are the vibrations' alone.", "The supercells' electrons are smeared by 0.2 eV, which weakens any anomaly that comes from the Fermi surface.", "Wavevectors q are in the reciprocal axes of the conventional cell."], "caution": "The crystal's structure or ground state is in some doubt; see the notes after the results.", "structure": {"cell": {"a": 5.747, "c": 4.631}, "sites": [["Ti", "6h", 0.8298, 0.6596, 0.25], ["Al", "2c", "1/3", "2/3", 0.25]], "relaxed_in": "r²SCAN", "starting_structure": "a calculated one from the Materials Project"}, "values": {"conductivity_W_per_m_K": 8.5, "conductivity_by_axis_W_per_m_K": {"a": 7.0, "b": 7.0, "c": 12}, "isotopically_pure_conductivity_W_per_m_K": 8.8, "conductivity_in_100_nm_grains_W_per_m_K": 6.8, "lattice_thermal_diffusivity_mm2_per_s": 3.5, "isochoric_heat_capacity_MJ_per_m3_K": 2.43, "heat_carriers": {"median_free_path_nm": 13, "median_speed_km_per_s": 3.5, "median_lifetime_ps": 4.4, "percent_of_heat_capacity_that_carries_half_the_heat": 3.8}, "frequency_below_which_heat_is_carried_cm-1": {"50%": 126, "90%": 234}, "percent_of_heat_by_frequency_cm-1": {"0 to 50": 14, "50 to 100": 21, "100 to 150": 24, "150 to 200": 19, "200 to 250": 17, "250 to 300": 5}, "percent_of_heat_by_branch": {"1": 16, "2": 19, "3": 25, "4": 2, "5": 3, "6": 3, "7 to 24": 32}, "modes_that_carry_the_most_heat": [{"branch": 3, "at": "q = (1/11, 0, 1/13)", "equivalent_wavevectors": 12, "frequency_cm-1": 57, "speed_km_per_s": 6.8, "lifetime_ps": 15, "percent_of_heat": 3.1}, {"branch": 3, "at": "q = (1/11, 0, 0)", "equivalent_wavevectors": 6, "frequency_cm-1": 41, "speed_km_per_s": 6.7, "lifetime_ps": 22, "percent_of_heat": 2.6}, {"branch": 3, "at": "q = (0, 0, 1/13)", "equivalent_wavevectors": 2, "frequency_cm-1": 42, "speed_km_per_s": 7.4, "lifetime_ps": 47, "percent_of_heat": 2.3}, {"branch": 2, "at": "q = (1/11, 0, 1/13)", "equivalent_wavevectors": 12, "frequency_cm-1": 34, "speed_km_per_s": 4.1, "lifetime_ps": 24, "percent_of_heat": 1.8}, {"branch": 3, "at": "q = (1/11, 0, 2/13)", "equivalent_wavevectors": 12, "frequency_cm-1": 89, "speed_km_per_s": 6.8, "lifetime_ps": 8.2, "percent_of_heat": 1.4}, {"branch": 2, "at": "q = (1/11, 0, 0)", "equivalent_wavevectors": 6, "frequency_cm-1": 24, "speed_km_per_s": 3.8, "lifetime_ps": 32, "percent_of_heat": 1.3}, {"branch": 1, "at": "q = (1/11, 0, 1/13)", "equivalent_wavevectors": 12, "frequency_cm-1": 30, "speed_km_per_s": 3.7, "lifetime_ps": 18, "percent_of_heat": 1.2}, {"branch": 3, "at": "q = (2/11, 1/11, 2/13)", "equivalent_wavevectors": 24, "frequency_cm-1": 126, "speed_km_per_s": 5.7, "lifetime_ps": 5.2, "percent_of_heat": 1.1}], "heat_capacity_weighted_anharmonic_linewidth_percent_of_frequency": 1.3, "cubic_forces_at_classical_thermal_displacements_percent_of_harmonic": 17, "four_phonon_percent_of_heat_carrying_phonons_scattering": 8, "tunnelling_percent_of_conductivity": 4}, "ground_state": {"method": "r²SCAN", "program": "dft", "energy_above_hull_meV_per_atom": 0, "magnetic_order": "none"}, "notes_on_the_results": {"notes": ["The conductivity would be 9% higher without four-phonon scattering, and unchanged in the relaxation-time approximation.", "Our own correction for the longest sound waves, which phono3py's mesh samples poorly, gives 6% of the conductivity.", "A separate calculation of its harmonic spectrum, by frozen waves, found no imaginary mode at its own wavevectors.", "The remaining notes are on the crystal's structure and ground state.", "Learned potentials relaxed some other structures of this formula and put them higher, and DFT didn't calculate them, so one may still be lower."]}, "run_times": {"this_property": ["Drawing of randomly displaced supercells: 1 s on 4 vCPUs (Intel Xeon).", "r²SCAN single point, 82 runs: from 12 s (24 atoms, 60 k-points) to 1.8 min (40 atoms, 45 k-points) on 16 vCPUs, summing to 69 min.", "phono3py and FourPhonon, phonon Boltzmann transport with three-phonon scattering and randomly sampled four-phonon processes, after a fit of force constants to given forces (8 atoms, 1,573 three-phonon q-points): 3.6 min on 16 vCPUs (Intel Xeon).", "Together these used 19 vCPU-hours."]}}